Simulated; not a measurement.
{"formula": "MgAl2(PO4)2(OH)2·8H2O", "space_group": "P-1", "property": "large polarons", "method": {"name": "r²SCAN, by Fröhlich's model and Feynman's solution of it, from the band masses, the Born charges and the vibrations at Γ", "program": "dft", "known_error": "In our tests on six simple semiconductors and halides, the electrons' coupling lay within 20% of the value that follows from measurements in five (listed by Devreese, arXiv:cond-mat/0004497) and was half of it in CuCl (whose measured phonon we took from memory), and holes, edges of d or f bands and compounds of Pb, Bi or Po weren't tested."}, "notes": ["Masses are in electron masses, at the polar phonons' energy from each band edge, and α is the Fröhlich coupling. The model leaves out short-range forces, which can trap a carrier whatever its α.", "Here k is in the reciprocal vectors of the cell that is given.", "The remaining notes are on the crystal's structure and ground state.", "The gap in r²SCAN is typically 20 to 30% too narrow, by our tests."], "caution": "Some of these results are doubtful; see the notes after them.", "values": {"electron_frohlich_coupling": 2.31, "electron_polaron_binding_meV": 204, "electron_polaron_mass_m_e": 0.8, "hole_frohlich_coupling": 9.35, "hole_polaron_binding_meV": null, "hole_polaron_mass_m_e": null, "mean_longitudinal_polar_phonon_meV": 85}, "structure": {"cell": {"a": 5.228, "b": 6.937, "c": 10.152, "alpha": 97.16, "beta": 101.46, "gamma": 110.82}, "sites": [["Mg", "1a", 0, 0, 0], ["Al", "1f", 0.5, 0, 0.5], ["Al", "1h", 0.5, 0.5, 0.5], ["H", "2i", 0.0949, 0.5768, 0.2648], ["H", "2i", 0.0795, 0.6538, 0.8177], ["H", "2i", 0.1679, 0.672, 0.5128], ["H", "2i", 0.1839, 0.393, 0.948], ["H", "2i", 0.3092, 0.9416, 0.2033], ["H", "2i", 0.3294, 0.4077, 0.1], ["H", "2i", 0.312, 0.4963, 0.7225], ["H", "2i", 0.392, 0.3049, 0.6753], ["H", "2i", 0.4653, 0.0056, 0.8796], ["P", "2i", 0.0141, 0.925, 0.6673], ["O", "2i", 0.0785, 0.5101, 0.8051], ["O", "2i", 0.0887, 0.9086, 0.8185], ["O", "2i", 0.1278, 0.2971, 0.4264], ["O", "2i", 0.1833, 0.9545, 0.351], ["O", "2i", 0.2529, 0.3149, 0.0101], ["O", "2i", 0.2918, 0.0462, 0.6295], ["O", "2i", 0.3303, 0.9446, 0.1098], ["O", "2i", 0.3552, 0.7087, 0.4967], ["O", "2i", 0.4568, 0.4612, 0.6854]], "relaxed_in": "r²SCAN", "starting_structure": "a measured one from the Crystallography Open Database"}, "ground_state": {"method": "r²SCAN", "program": "dft", "energy_above_hull_meV_per_atom": 0, "magnetic_order": "none"}, "notes_on_the_results": {"notes": ["ε∞ is 2.38 and ε₀ is 5.55, and 1/ε∞ − 1/ε₀, as a mean over directions, is 0.239. The longitudinal polar modes that screen most lie between 35 and 147 meV. One mean stands for them only roughly.", "Electrons, at Γ: the conductivity mass is 0.51, and α uses ⟨√m⟩² = 0.51. Summed over the polar modes, α is 2.31, and with a mean phonon of 85 meV the length √(ħ/2mω) is 9.4 Å. The polaron is bound by 204 meV, and its mass is 0.80.", "Holes, at the zone-boundary point k = (0, 0.5, −0.5): the conductivity mass is 6.4, and α uses ⟨√m⟩² = 8.2. Summed over the polar modes, α is 9.35, and with a mean phonon of 84 meV the length √(ħ/2mω) is 2.3 Å. The polaron is bound by 1030 meV, and its mass is 1300. With the band's anisotropy, the coupling is taken to add to the polaron's mass as α = 11.26 would in a round band. By direction and band, the masses run from about 3.3 to 22 or more, so one mass stands for them only roughly. The polaron's binding and mass count as no value, since so strongly coupled a carrier may well trap itself and hop, which a large polaron's model doesn't describe."]}, "run_times": {"this_property": ["r²SCAN DFPT Γ-point phonons, permittivity and Born charges with their ground state (41 atoms, 30 k-points, further k-points of its own for the field's response): 1.8 min on 16 vCPUs (Intel Xeon).", "r²SCAN single point with band energies, 3 runs (41 atoms, 30 k-points): from 7 s (bands at 15 k-points) to 26 s (bands at 189 k-points) on 16 vCPUs (Intel Xeon), summing to 59 s.", "Together these used 45 vCPU-minutes."]}}